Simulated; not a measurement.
{"formula": "LiLaAmSbO6", "space_group": "P-1", "property": "electric field gradients and quadrupole couplings", "method": {"name": "r²SCAN", "program": "dft", "known_error": "In our tests on 74 crystals, none a known magnet or with a U, 83 quadrupole couplings lay typically 10% from the measured ones, but small ones can be far off, and in four salts with nearly degenerate d orbitals Fe's Mössbauer splittings were mostly 1.6 to 3 times too large."}, "notes": ["The gradients are for atoms at rest. Vzz is the tensor's principal value of largest size. A coupling is the size of eQVzz/h, for the isotope's tabulated quadrupole moment Q (Stone, IAEA, INDC(NDS)-0833, 2021). A site's number counts its element's sites in the structure's order.", "Spin–orbit coupling is left out, which can move the gradients at and beside Am and Sb. In our tests it moved some heavy elements' by next to nothing, and Bi's in Bi₂Se₃ by over half.", "The gradients are those of the magnetic state, whose order, uneven filling of the orbitals or slight distortion can give a site a gradient or an asymmetry that the structure's symmetry forbids. Where it makes a site's atoms differ, the largest is given. An NQR line leaves out the hyperfine field of that order, which would split it.", "The remaining notes are on the crystal's structure and ground state.", "Nearly all the compounds of Am from which the hull is built are copies of like elements' compounds, so a missing competing phase is likelier than usual.", "A partly filled 5f shell has several states in r²SCAN, and a calculation can end in one that is up to 0.1 eV per atom above the lowest, with another gap and another ranking of the magnetic orders. In our tests against measurement, r²SCAN bound trivalent americium too weakly, by about 0.8 eV for each Am atom, and tetravalent by 0.4. So it can make americium divalent where it really isn't.", "The ground state's moments on americium are the spins alone, without the orbital moments that spin–orbit coupling brings. In trivalent americium, the usual kind, the orbital moment cancels the spin, so americium may really have no moment.", "r²SCAN puts the filled 5f levels of americium too high and the empty ones too low, so the real gap may be much wider than r²SCAN's, as it was by 1.5 to 2 eV in our tests of three dioxides.", "The ground state's two gaps alone don't show whether spin–orbit coupling has inverted the bands.", "With spin–orbit coupling a gap in r²SCAN is usually too narrow, unless the bands are inverted, so it needn't be nearer the real one than the gap without.", "r²SCAN can choose the wrong magnetic order, or give one to a crystal that really has none."], "caution": "Some of these results are doubtful; see the notes after them.", "structure": {"cell": {"a": 5.58, "b": 5.739, "c": 7.898, "alpha": 89.88, "beta": 89.64, "gamma": 89.15}, "sites": [["Li", "1a", 0, 0, 0], ["Li", "1h", 0.5, 0.5, 0.5], ["La", "2i", 0.0098, 0.4504, 0.7512], ["Am", "2i", 0.4933, 0.9494, 0.7498], ["Sb", "1b", 0, 0, 0.5], ["Sb", "1e", 0.5, 0.5, 0], ["O", "2i", 0.0962, 0.9738, 0.2583], ["O", "2i", 0.1855, 0.7104, 0.5478], ["O", "2i", 0.2068, 0.6878, 0.9579], ["O", "2i", 0.2932, 0.1816, 0.5462], ["O", "2i", 0.3206, 0.2071, 0.9542], ["O", "2i", 0.4164, 0.4681, 0.2429]], "relaxed_in": "r²SCAN", "starting_structure": "a guess, made by putting other elements into another crystal's structure, with its cell estimated from like compounds, by learned potentials and a fit to DFT's volumes"}, "values": {"sites": {"Li1": {"Vzz_1e21_V_per_m2": 0.059, "asymmetry": 0.66, "isotope": "7Li", "quadrupole_coupling_size_MHz": 0.057, "highest_NQR_line_MHz": 0.031}, "Li2": {"Vzz_1e21_V_per_m2": 0.058, "asymmetry": 0.87, "isotope": "7Li", "quadrupole_coupling_size_MHz": 0.056, "highest_NQR_line_MHz": 0.031}, "La": {"Vzz_1e21_V_per_m2": -13.1, "asymmetry": 0.82, "isotope": "139La", "quadrupole_coupling_size_MHz": 65.4, "highest_NQR_line_MHz": 13.0}, "Am": {"Vzz_1e21_V_per_m2": null}, "Sb1": {"Vzz_1e21_V_per_m2": -1.46, "asymmetry": 0.66, "Vzz_axis": "at 22° to its shortest bond (to O)", "isotope": "121Sb", "quadrupole_coupling_size_MHz": 19.1, "highest_NQR_line_MHz": 5.35}, "Sb2": {"Vzz_1e21_V_per_m2": 3.17, "asymmetry": 0.88, "Vzz_axis": "towards a neighbouring O", "isotope": "121Sb", "quadrupole_coupling_size_MHz": 41.6, "highest_NQR_line_MHz": 11.2}, "O1": {"Vzz_1e21_V_per_m2": 6.11, "asymmetry": 0.26, "isotope": "17O", "quadrupole_coupling_size_MHz": 3.78, "highest_NQR_line_MHz": 1.12}, "O2": {"Vzz_1e21_V_per_m2": 6.67, "asymmetry": 0.55, "isotope": "17O", "quadrupole_coupling_size_MHz": 4.13, "highest_NQR_line_MHz": 1.18}, "O3": {"Vzz_1e21_V_per_m2": 6.51, "asymmetry": 0.48, "isotope": "17O", "quadrupole_coupling_size_MHz": 4.03, "highest_NQR_line_MHz": 1.16}, "O4": {"Vzz_1e21_V_per_m2": 5.72, "asymmetry": 0.38, "isotope": "17O", "quadrupole_coupling_size_MHz": 3.54, "highest_NQR_line_MHz": 1.03}, "O5": {"Vzz_1e21_V_per_m2": 6.07, "asymmetry": 0.51, "isotope": "17O", "quadrupole_coupling_size_MHz": 3.75, "highest_NQR_line_MHz": 1.08}, "O6": {"Vzz_1e21_V_per_m2": 6.3, "asymmetry": 0.23, "isotope": "17O", "quadrupole_coupling_size_MHz": 3.9, "highest_NQR_line_MHz": 1.16}}}, "ground_state": {"method": "r²SCAN", "program": "dft", "energy_above_hull_meV_per_atom": 27, "magnetic_order": "ferromagnetic", "kind_of_order_is_decided_in_this_method": false}, "notes_on_the_results": {"notes": ["In 10²¹ V/m², Vzz comes out as −31.8 (asymmetry 0.26) at Am. That isn't given as a value, since the f shell may be partly filled, and this calculation can't be relied on for which of its orbitals are filled.", "By Löwdin's projections, Sb1's p orbital along the axis of Vzz holds 0.60 electrons, and the two across it 0.60 each on average; Sb2's p orbital along the axis of Vzz holds 0.61 electrons, and the two across it 0.60 each on average. These counts move charge from anions to cations, so they compare only between sites with like neighbours, and to about 0.03 electron. In our tests an imbalance of under 0.2 electron followed the gradient poorly.", "Where the asymmetry is near 1, Vzz's sign and axis say little.", "The remaining notes are on the crystal's structure and ground state.", "The magnetic order is undecided, since the lowest states are too close to rank with confidence.", "The gap depends on the order: in r²SCAN and on the same k-points, another state, with opposed spins and no net moment, has a gap that is 0.08 eV wider."]}, "run_times": {"this_property": ["r²SCAN single point with electric field gradients (20 atoms, 160 k-points, spin-polarised): 76 s on 16 vCPUs (Intel Xeon).", "r²SCAN single point (20 atoms, 160 k-points, spin-polarised): 93 s on 16 vCPUs (Intel Xeon).", "Together these used 45 vCPU-minutes."]}}